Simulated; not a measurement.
{"film": "amorphous In–Ga–Zn oxide (In:Ga:Zn = 2:1:1)", "defect": "an oxygen vacancy", "method": "Plane-wave PAW DFT in VASP 6.6.1, with the potentials In_d, Ga_d_GW, Zn, O and H, at 450 eV, in a periodic amorphous cell of about 72 metal atoms, made self-consistent at the one k-point (¼, ¼, ¼). Each run begins with a rough one in PBEsol, which in a charged cell gives a BRMIX warning, as it starts from neutral atoms. Every run is a single point at a structure that r²SCAN relaxed in our DFT code, in a cell that a learned potential had quenched. A defect's structure is a minimum from a search about one site. It needn't be the lowest there, nor its charge the stable one. The cell has one defect for about 100 O, and a uniform background cancels any charge. Its O are matched to the perfect film's by the least movement, which also names any vacant site, and a distance from the defect is from the nearest of that site and its H. r²SCAN and LAK are meta-GGAs, and HSE06 is a screened hybrid. A quadrupole coupling, as NMR sees it, is C_Q = eQV_zz/h, where V_zz is the largest principal value in size of the electric field gradient at the nucleus, with the atoms at rest and no spin. η is that tensor's asymmetry, from 0 to 1, and near 1 the sign of C_Q means little. Q is 2.85783 for ²H, −25.58 for ¹⁷O, 772 for ¹¹⁵In, 107 for ⁷¹Ga and 122 for ⁶⁷Zn, in mb (Pyykkö, Mol. Phys. 116, 1328, 2018), the last good to 8%. The cores are frozen, so their polarisation is left out. The atoms described are any H, any hydroxyl's O, the nearest metal to any H on metal and, where electrons are trapped, the nearby metal or pair of metals whose spheres gain most s electrons in r²SCAN. Beside an H, those must also match the metals that hold the electrons in our DFT code. If that leaves no O or no metal, the most changed one is added, which is that within 4 Å whose 1s level the defect moves most, up or down. In, Ga and Zn count as bonded to O within 2.65, 2.35 and 2.5 Å, and to H within 2.45, 2.2 and 2.25, and H to O within 1.3.", "film's_making": "The film is modelled by 8 cubic, periodic and stoichiometric cells of 171 atoms, with no surface and no hydrogen of their own. A learned potential cooled each from a melt, at 10 K/ps from 1,900 to 700 K, at no pressure. r²SCAN relaxed the cells to zero pressure, though a cube keeps a shear stress of about 1 GPa, and aged them: it put a vacancy (neutral, and +2) or a proton at each O, or a hydride beside each metal atom, relaxed, undid that and relaxed again, and kept any form that was over 0.04 eV lower with no O–O or metal–metal bond. A wider search can still find lower ones. A sputtered or ALD film isn't made so, and its structure may differ.", "known_errors": "Against PySCF's r²SCAN with all electrons in 11 small molecules, the gradients at In, Ga and Zn were on average 10 to 12% too small with the usual potentials, and 2 to 4% with semicore ones, which free the next s and p shells. With either they were about 4% too small at O, and 3% too large at H. In four cells of amorphous InGaZnO₄, semicore potentials raised In's by 10%, Ga's by 9% and Zn's by 4%. No value here is corrected for that. In five defects' cells with the usual potentials, a cutoff of 600 eV or four k-points moved an element's in r²SCAN by under 1% on average. No larger cell was tried, and no second code has repeated a film.", "lab_check": "Against seven measured couplings of Zn, Ga and O in crystalline oxides and hydroxides, r²SCAN's median miss was 20%, which misses our bar of 15%, LAK's 20% and HSE06's 18%. r²SCAN's were 20 to 26% too small at three Ga, 43% at the one Zn, and up to 17% too large at three O. With semicore potentials, which we tried afterwards, its median miss was 18%. We found none at In or H, or in a film.", "series": "Quadrupole couplings: oxygen vacancies in amorphous In–Ga–Zn oxide (In:Ga:Zn = 2:1:1)", "cell": {"name": "cell 3, site 146", "atoms_with_no_defect": "In36 Ga18 Zn18 O99", "side_Å": 13.0, "film's_density_g/cm³": 6.1}, "charge": "+2", "metals_about_the_vacant_site_in_the_perfect_film": "InGa2Zn", "atoms_within_4_Å_of_the_defect_or_described_below,_by_their_numbers_in_this_cell,_xyz_in_Å": "the vacant site: 0.00 0.00 0.00; O 102: 1.17 1.01 -0.27; Ga 44: 0.50 0.64 -1.93; Ga 46: 0.82 1.32 1.53; O 159: -1.00 1.32 1.76; In 18: -2.57 0.50 0.60; O 78: 0.69 -1.22 -2.36; O 76: -1.14 1.31 -2.47; Ga 36: 0.85 -2.68 -1.15; O 128: 2.24 0.16 2.06; O 108: -2.75 -0.97 -0.90; O 120: 2.27 -2.05 -0.11; Zn 56: 1.87 -1.69 1.79; Zn 70: 3.07 -0.30 -0.35; O 152: -2.28 -1.38 1.82; O 144: -0.43 -3.29 0.00; Zn 67: -2.20 -2.50 0.16; O 151: 0.48 -2.48 2.81; O 83: 1.67 1.24 -3.20; Zn 62: -2.18 2.83 -1.52; O 161: -1.13 3.77 -0.16", "about_this_form": ["A wider search in r²SCAN has since found a lower form at this site and charge.", "The film doesn't go back once this defect is undone, so its changes include a lasting rearrangement."], "nuclei": [{"nucleus": "¹⁷O of atom 108", "is": "the most changed O within 4 Å", "neighbours_(and_how_many_O_each_metal_has)": "Ga at 1.83 Å (4 O), Zn at 1.94 Å (4 O), In at 2.10 Å (5 O)", "from_the_defect_Å": 3.05, "in_the_perfect_film": "Ga at 1.82 Å (4 O), Zn at 1.91 Å (4 O), In at 2.18 Å (6 O)", "moved_from_there_Å": 0.17, "in_the_perfect_film_in_r²SCAN": {"C_Q_MHz": -3.55, "η": 0.96}, "C_Q_MHz": {"r²SCAN": 3.96, "LAK": 3.66, "HSE06": 4.15}, "η": {"r²SCAN": 0.95, "LAK": 0.98, "HSE06": 0.96}}, {"nucleus": "⁷¹Ga of atom 44", "is": "the most changed metal within 4 Å", "neighbours": "O at 1.82, 1.83, 1.86 and 1.92 Å; nearest metal Zn at 3.03 Å", "from_the_defect_Å": 2.09, "in_the_perfect_film": "O at 1.87, 1.88, 1.88 and 1.93 Å; nearest metal Ga at 3.01 Å", "moved_from_there_Å": 0.3, "in_the_perfect_film_in_r²SCAN": {"C_Q_MHz": 26.5, "η": 0.66}, "C_Q_MHz": {"r²SCAN": 12.1, "LAK": 12.1, "HSE06": 12.6}, "η": {"r²SCAN": 0.56, "LAK": 0.55, "HSE06": 0.57}}], "other_atoms_within_4_Å": {"columns": "the atom (and its neighbours), its distance from the defect in Å, C_Q in MHz in the perfect film in r²SCAN, the same here in r²SCAN, LAK and HSE06, and η here in r²SCAN", "rows": ["O 102 (Ga2Zn, was InGaZn) 1.57 -3.48 -5.59 -5.25 -5.86 0.47", "Ga 46 (4 O, was 5 O) 2.18 -18.6 32.9 33.0 34.2 0.22", "O 159 (In2Ga, was In2GaZn) 2.41 2.28 5.21 4.83 5.50 0.52", "In 18 (5 O, was 6 O) 2.68 197 267 263 284 0.54", "O 78 (Ga3) 2.75 4.23 5.28 4.98 5.44 0.17", "O 76 (GaZn3) 3.02 3.71 3.43 3.29 3.51 0.52", "Ga 36 (4 O) 3.04 17.9 22.3 22.2 23.0 0.21", "O 128 (InGaZn, was InGaZn2) 3.05 3.04 2.15 2.03 2.28 0.40", "O 120 (InGaZn2) 3.06 3.85 -3.24 -3.07 -3.36 0.08", "Zn 56 (4 O, was 5 O) 3.09 -23.7 26.9 27.4 27.4 0.37", "Zn 70 (5 O, was 4 O) 3.11 22.1 -37.0 -37.7 -38.6 0.55", "O 152 (In3Zn) 3.23 4.27 4.72 4.36 4.96 0.21", "O 144 (GaZn2, was GaZn3) 3.32 4.35 5.43 5.07 5.59 0.43", "Zn 67 (4 O) 3.34 -17.2 -16.1 -16.3 -16.9 0.94", "O 151 (InGaZn) 3.78 4.45 4.69 4.36 4.91 0.51", "O 83 (In2Ga, was In2Ga2) 3.82 -3.75 3.71 3.50 3.86 0.58", "Zn 62 (4 O) 3.88 27.0 19.9 20.1 20.4 0.76", "O 161 (InGaZn) 3.93 3.73 4.59 4.32 4.75 0.26"]}, "run_times": ["r²SCAN ground state, with core levels and field gradients, in VASP, 2 runs (170 to 171 atoms): 623 to 831 s each on 16 vCPUs (AMD EPYC, Intel Xeon).", "LAK ground state, with core levels and field gradients, in VASP (170 atoms): 947 s on 16 vCPUs (Intel Xeon).", "HSE06 ground state, with core levels and field gradients, in VASP (170 atoms): 3,947 s on 16 vCPUs (AMD EPYC)."]}